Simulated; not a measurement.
{"formula": "Gd4O4Se3", "space_group": "Amm2", "property": "electric field gradients and quadrupole couplings", "method": {"name": "r²SCAN", "program": "dft", "known_error": "In our tests on 74 crystals, none a known magnet or with a U, 83 quadrupole couplings lay typically 10% from the measured ones, but small ones can be far off, and in four salts with nearly degenerate d orbitals Fe's Mössbauer splittings were mostly 1.6 to 3 times too large."}, "notes": ["The gradients are for atoms at rest. Vzz is the tensor's principal value of largest size. A coupling is the size of eQVzz/h, for the isotope's tabulated quadrupole moment Q (Stone, IAEA, INDC(NDS)-0833, 2021). A site's number counts its element's sites in the structure's order.", "Spin–orbit coupling is left out, which can move the gradients at and beside Gd. In our tests it moved some heavy elements' by next to nothing, and Bi's in Bi₂Se₃ by over half.", "The gradient at Gd1, Gd2 and Gd3 is less sure than the known error says: in our tests on three metals, Gd's was 0.4 to 1.6 times the measured one.", "The gradients are those of the magnetic state, whose order, uneven filling of the orbitals or slight distortion can give a site a gradient or an asymmetry that the structure's symmetry forbids. Where it makes a site's atoms differ, the largest is given. An NQR line leaves out the hyperfine field of that order, which would split it.", "The remaining notes are on the crystal's structure and ground state.", "The gap in r²SCAN is typically 20 to 30% too narrow, by our tests.", "r²SCAN can choose the wrong magnetic order, or give one to a crystal that really has none."], "caution": "Some of these results are doubtful; see the notes after them.", "structure": {"cell": {"a": 8.355, "b": 3.899, "c": 12.6}, "sites": [["Gd", "2a", 0, 0, 0], ["Gd", "2b", 0.5, 0, 0.0169], ["Gd", "4c", 0.2371, 0, 0.6801], ["O", "2a", 0, 0, 0.5869], ["O", "2b", 0.5, 0, 0.6146], ["O", "4c", 0.2444, 0, 0.0848], ["Se", "2a", 0, 0, 0.3108], ["Se", "4c", 0.3525, 0, 0.3535]], "relaxed_in": "r²SCAN", "starting_structure": "a calculated one, made by putting other elements into a structure from the Materials Project or the Crystallography Open Database and relaxing it with the learned potential PET-OMat"}, "values": {"sites": {"Gd1": {"Vzz_1e21_V_per_m2": -16.2, "asymmetry": 0.07, "isotope": "155Gd", "quadrupole_coupling_size_MHz": 496, "highest_NQR_line_MHz": 248}, "Gd2": {"Vzz_1e21_V_per_m2": 16.1, "asymmetry": 0.58, "isotope": "155Gd", "quadrupole_coupling_size_MHz": 494, "highest_NQR_line_MHz": 261}, "Gd3": {"Vzz_1e21_V_per_m2": 13.8, "asymmetry": 0.1, "isotope": "155Gd", "quadrupole_coupling_size_MHz": 425, "highest_NQR_line_MHz": 213}, "O1": {"Vzz_1e21_V_per_m2": -0.98, "asymmetry": 0.27, "Vzz_axis": "along b", "isotope": "17O", "quadrupole_coupling_size_MHz": 0.604, "highest_NQR_line_MHz": 0.179}, "O2": {"Vzz_1e21_V_per_m2": -0.32, "asymmetry": 0.68, "Vzz_axis": "along b", "isotope": "17O", "quadrupole_coupling_size_MHz": 0.196, "highest_NQR_line_MHz": 0.055}, "O3": {"Vzz_1e21_V_per_m2": -0.33, "asymmetry": 0.81, "Vzz_axis": "along b", "isotope": "17O", "quadrupole_coupling_size_MHz": 0.202, "highest_NQR_line_MHz": 0.055}, "Se1": {"Vzz_1e21_V_per_m2": 10.8, "asymmetry": 0.37}, "Se2": {"Vzz_1e21_V_per_m2": 48.4, "asymmetry": 0.01}}}, "ground_state": {"method": "r²SCAN", "program": "dft", "energy_above_hull_meV_per_atom": 0, "magnetic_order": "ferrimagnetic"}, "notes_on_the_results": {"notes": ["By Löwdin's projections, O1's p orbital along the axis of Vzz holds 1.65 electrons, and the two across it 1.65 each on average; O2's p orbital along the axis of Vzz holds 1.65 electrons, and the two across it 1.66 each on average; O3's p orbital along the axis of Vzz holds 1.65 electrons, and the two across it 1.65 each on average. These counts move charge from anions to cations, so they compare only between sites with like neighbours, and to about 0.03 electron. In our tests an imbalance of under 0.2 electron followed the gradient poorly.", "Where the asymmetry is near 1, Vzz's sign and axis say little.", "The remaining notes are on the crystal's structure and ground state.", "Its opposed Gd moments are equal, as in an antiferromagnet, and it counts as ferrimagnetic only because no symmetry relates their sites."]}, "run_times": {"this_property": ["r²SCAN single point with electric field gradients (11 atoms, 240 k-points, spin-polarised): 28 s on 16 vCPUs (AMD EPYC).", "r²SCAN single point (11 atoms, 240 k-points, spin-polarised): 38 s on 16 vCPUs (AMD EPYC).", "Together these used 18 vCPU-minutes."]}}